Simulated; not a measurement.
{"formula": "NbZn2", "space_group": "P6_3/mmc", "property": "electric field gradients and quadrupole couplings", "method": {"name": "r²SCAN", "program": "dft", "known_error": "In our tests on 74 crystals, 83 quadrupole couplings of various elements lay typically 10% from the measured ones, and within 25% four times in five, though small ones can be far off."}, "notes": ["The gradients are for atoms at rest. Vzz is the tensor's principal value of largest size. A coupling is the size of eQVzz/h, for the isotope's tabulated quadrupole moment Q (Stone, IAEA, INDC(NDS)-0833, 2021). A site's number counts its element's sites in the structure's order.", "The remaining notes are on the crystal's structure and ground state.", "A crystal with this formula and space group has been made, but this one began from another, predicted structure, and needn't have the same arrangement of atoms."], "caution": "Some of these results are doubtful; see the notes after them.", "values": {"sites": {"Nb": {"Vzz_1e21_V_per_m2": -0.59, "asymmetry": 0.0, "Vzz_axis": "along c (towards a neighbouring Nb)", "isotope": "93Nb", "quadrupole_coupling_size_MHz": 4.56, "highest_NQR_line_MHz": 0.76}, "Zn1": {"Vzz_1e21_V_per_m2": 4.32, "asymmetry": 0.0, "isotope": "67Zn", "quadrupole_coupling_size_MHz": 12.7, "highest_NQR_line_MHz": 3.82}, "Zn2": {"Vzz_1e21_V_per_m2": 5.18, "asymmetry": 0.24, "isotope": "67Zn", "quadrupole_coupling_size_MHz": 15.3, "highest_NQR_line_MHz": 4.53}}}, "structure": {"cell": {"a": 5.034, "c": 8.06}, "sites": [["Nb", "4f", "1/3", "2/3", 0.0689], ["Zn", "2a", 0, 0, 0], ["Zn", "6h", 0.8275, 0.655, 0.25]], "relaxed_in": "r²SCAN", "starting_structure": "a calculated one from the Alexandria database"}, "ground_state": {"method": "r²SCAN", "program": "dft", "energy_above_hull_meV_per_atom": 0, "magnetic_order": "none"}, "notes_on_the_results": {"notes": ["By Löwdin's projections, Nb's d orbitals hold 4.83 electrons, and dxy + dx²−y² − (dxz + dyz)/2 − dz² is −0.03, with z along the axis of Vzz. These counts move charge from anions to cations, so they compare only between sites with like neighbours, and to about 0.03 electron. A positive imbalance makes Vzz more positive, but uneven p orbitals, which aren't counted, often outweigh it.", "At Zn1 and Zn2, a coarser mesh of k-points may change the gradient by up to a quarter, or by 0.04 × 10²¹ V/m² where it is small."]}, "run_times": {"this_property": ["r²SCAN single point with electric field gradients (12 atoms, 1,352 k-points): 14 s on 16 vCPUs (Intel Xeon).", "r²SCAN single point with electric field gradients (12 atoms, 600 k-points): 26 s on 4 vCPUs (Intel Xeon).", "r²SCAN single point (12 atoms, 600 k-points): 19 s on 4 vCPUs (AMD EPYC).", "Together these used 6.7 vCPU-minutes."]}}